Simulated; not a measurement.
{"formula": "In2SnBi3", "space_group": "P2_1/m", "property": "electric field gradients and quadrupole couplings", "method": {"name": "r²SCAN+rVV10", "program": "dft", "known_error": "In our tests on 74 crystals, 83 quadrupole couplings of various elements lay typically 10% from the measured ones, and within 25% four times in five, though small ones can be far off."}, "notes": ["The gradients are for atoms at rest. Vzz is the tensor's principal value of largest size. A coupling is the size of eQVzz/h, for the isotope's tabulated quadrupole moment Q (Stone, IAEA, INDC(NDS)-0833, 2021, and for Bi arXiv:2503.19488). A site's number counts its element's sites in the structure's order. The gradients are calculated with harder PAW data than usual, which can change the gradients at elements other than Bi by about a tenth.", "Spin–orbit coupling is left out, which can move the gradients at and beside In, Sn and Bi. In our tests it moved some heavy elements' by next to nothing, and Bi's in Bi₂Se₃ by over half."], "caution": "Some of these results are doubtful; see the notes after them.", "structure": {"cell": {"a": 7.095, "b": 5.567, "c": 9.229, "beta": 104.07}, "sites": [["In", "2e", 0.082, 0.25, 0.3227], ["In", "2e", 0.7689, 0.25, 1.0117], ["Sn", "2e", 0.0749, 0.25, 0.8353], ["Bi", "2e", 0.413, 0.25, 0.6734], ["Bi", "2e", 0.4106, 0.25, 0.1535], ["Bi", "2e", 0.7672, 0.25, 0.5063]], "relaxed_in": "r²SCAN+rVV10", "starting_structure": "a calculated one from the Alexandria database"}, "values": {"sites": {"In1": {"Vzz_1e21_V_per_m2": -4.07, "asymmetry": 0.75, "isotope": "115In", "quadrupole_coupling_size_MHz": 76.0, "highest_NQR_line_MHz": 12.1}, "In2": {"Vzz_1e21_V_per_m2": -5.24, "asymmetry": 0.6, "isotope": "115In", "quadrupole_coupling_size_MHz": 97.9, "highest_NQR_line_MHz": 15.8}, "Sn": {"Vzz_1e21_V_per_m2": 9.39, "asymmetry": 0.74}, "Bi1": {"Vzz_1e21_V_per_m2": 17.6, "asymmetry": 0.91, "Vzz_axis": "along b", "isotope": "209Bi", "quadrupole_coupling_size_MHz": 180, "highest_NQR_line_MHz": 27.8}, "Bi2": {"Vzz_1e21_V_per_m2": -32.7, "asymmetry": 0.02, "Vzz_axis": "towards a neighbouring In", "isotope": "209Bi", "quadrupole_coupling_size_MHz": 333, "highest_NQR_line_MHz": 55.6}, "Bi3": {"Vzz_1e21_V_per_m2": -19.0, "asymmetry": 0.08, "Vzz_axis": "along its bonds to Bi and In", "isotope": "209Bi", "quadrupole_coupling_size_MHz": 193, "highest_NQR_line_MHz": 32.2}}}, "ground_state": {"method": "r²SCAN+rVV10", "program": "dft", "energy_above_hull_meV_per_atom": 67, "magnetic_order": "none"}, "notes_on_the_results": {"notes": ["At Bi1, a coarser mesh of k-points changes the gradient by 7%.", "At Bi3, a coarser mesh of k-points changes the gradient by 5%.", "By Löwdin's projections, Bi1's p orbital along the axis of Vzz holds 0.95 electrons, and the two across it 1.02 each on average; Bi2's p orbital along the axis of Vzz holds 1.12 electrons, and the two across it 1.00 each on average; Bi3's p orbital along the axis of Vzz holds 1.08 electrons, and the two across it 1.01 each on average. These counts move charge from anions to cations, so they compare only between sites with like neighbours, and to about 0.03 electron. In our tests an imbalance of under 0.2 electron followed the gradient poorly.", "At In1, In2 and Sn, a coarser mesh of k-points may change the gradient by up to a quarter, or by 0.04 × 10²¹ V/m² where it is small.", "Where the asymmetry is near 1, Vzz's sign and axis say little."]}, "run_times": {"this_property": ["r²SCAN+rVV10 single point with electric field gradients, 2 runs (12 atoms, 800 eV cutoff): 36 s (252 k-points) and 73 s (560 k-points) on 16 vCPUs (AMD EPYC).", "r²SCAN+rVV10 single point (12 atoms, 252 k-points): 22 s on 16 vCPUs (AMD EPYC).", "Together these used 35 vCPU-minutes."]}}